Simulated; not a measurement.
{"formula": "Sr4ZnIn3", "space_group": "P4/mmm", "property": "relaxed structure and formation energy", "method": {"name": "r²SCAN", "program": "dft", "known_error": "On alloys and other crystals with few anions or none in our tests, it missed measured formation enthalpies by 0.05 eV per atom and volumes by 1.5% on average. Its competing phases and elements may have used any of our builds. Put on one zero, their energies agreed within 0.13 meV per atom in nine of ten, but about one magnetic run in fifty ended in another state."}, "notes": ["A learned potential took the relaxation's first steps, and DFT finished it. No distortion of lower symmetry was looked for, except any that an order of spins or orbitals brings, so the crystal may be unstable against one.", "The hull is built from a list of measured and predicted phases of these elements, in the same method. Most of those were relaxed by a learned potential and then loosely by DFT, which in a few left the potential's cell as it was.", "The states at the Fermi level are averaged over about 0.1 eV.", "A label such as Sr1 counts that element's sites, in the structure's order.", "The formation energy is relative to fcc Sr (ferromagnetic in r²SCAN, unlike the real metal; the moments lower that metal by about 8 meV per Sr atom), hcp Zn and tetragonal In.", "Our list of phases has no other structure of this formula, so none was compared."], "values": {"formation_energy_eV_per_atom": -0.445, "energy_above_hull_meV_per_atom": 34, "cohesive_energy_eV_per_atom": 2.43, "band_gap_eV": 0.0, "states_at_fermi_level_per_eV_per_atom": 0.56, "unenhanced_sommerfeld_coefficient_mJ_per_K2_per_mol_of_atoms": 1.33, "density_g_per_cm3": 4.85, "volume_Å3_per_atom": 32.52, "magnetic_order": "none", "dimensions_of_bonding": 3, "is_polar": false, "nearest_neighbours_Å": {"Sr–Zn": 3.41, "Sr–In": 3.49}, "neighbours": {"Sr1": "4 Zn at 3.41 Å, 4 In at 3.53 Å and 5 Sr (1 at 3.80 and 4 at 4.01 Å)", "Sr2": "8 In (4 at 3.49 and 4 at 3.50 Å) and 6 Sr (4 at 4.01, 1 at 4.08 and 1 at 4.14 Å)", "Zn": "8 Sr at 3.41 Å [cube]", "In1": "8 Sr at 3.49 Å", "In2": "8 Sr (4 at 3.50 and 4 at 3.53 Å)"}, "shortest_distances_of_other_pairs_Å": {"Zn–In": 3.99}, "lowest_mixture_of_other_formulas": [{"formula": "SrIn", "space_group": "Fdd2", "share_of_atoms": 0.5, "formation_energy_eV_per_atom": -0.564, "structure_is_from": "the Materials Project"}, {"formula": "Sr3In2", "space_group": "C2/c", "share_of_atoms": 0.312, "formation_energy_eV_per_atom": -0.484, "structure_is_by_analogy": true}, {"formula": "SrZn2", "space_group": "Imma", "share_of_atoms": 0.188, "formation_energy_eV_per_atom": -0.246, "structure_is_from": "the Materials Project"}], "energy_above_that_mixture_meV_per_atom": 34}, "structure": {"cell": {"a": 4.012, "c": 16.161}, "sites": [["Sr", "2g", 0, 0, 0.1174], ["Sr", "2g", 0, 0, 0.3737], ["Zn", "1c", 0.5, 0.5, 0], ["In", "1d", 0.5, 0.5, 0.5], ["In", "2h", 0.5, 0.5, 0.2469]], "relaxed_in": "r²SCAN", "before_relaxation": {"source": "a calculated one from the Alexandria database", "space_group": "P4/mmm", "cell": {"a": 4.029, "c": 16.242}, "sites": [["Sr", "2g", 0, 0, 0.1186], ["Sr", "2g", 0, 0, 0.3733], ["Zn", "1c", 0.5, 0.5, 0], ["In", "1d", 0.5, 0.5, 0.5], ["In", "2h", 0.5, 0.5, 0.247]]}}, "notes_on_the_results": {"notes": ["The relaxed crystal is itself among the listed phases, one from Alexandria.", "No lower state came from starting with parallel or opposed spins."]}, "run_times": {"relaxation_and_ground_state": ["The learned potential PET-MAD, first guess at the structure, which DFT may not use (8 atoms): 10 s on 4 vCPUs (AMD EPYC).", "r²SCAN single point, 10 runs: from 6 s (8 atoms, 144 k-points, light settings) to 37 s (16 atoms, 72 k-points, spin-polarised, light settings) on 4 vCPUs (AMD EPYC), summing to 3.4 min.", "r²SCAN single point (16 atoms, 72 k-points, spin-polarised, light settings): 14 s on 16 vCPUs (AMD EPYC).", "r²SCAN relaxation (8 atoms, 243 k-points, 4 steps): 10 s on 16 vCPUs (AMD EPYC).", "r²SCAN single point with band energies (8 atoms, 196 k-points, bands at 103 k-points): 10 s on 16 vCPUs (AMD EPYC).", "Together these used 23 vCPU-minutes."]}}